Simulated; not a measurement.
{"material": "amorphous La₀.₇Hf₀.₃O₁.₄₁N₀.₁₆ on 4H-SiC", "family": "amorphous insulators on GaN and silicon carbide", "design": {"channel": "4H-SiC", "host": "La", "guest": "Hf", "share": 0.3, "nitrogen": 0.1}, "what": "one periodic stack of partly crystallised La₀.₇Hf₀.₃O₁.₄₁N₀.₁₆ and 4H-SiC(0001), with two interfaces", "formula": "Hf10La24C120H24N6O59Si120", "method": "Quenched from the melt with the learned potential PET-MAD, and partly relaxed in r²SCAN with the channel's inner planes held. The barriers use this stack's line-up, HSE06 edges for the channel, and dielectric-dependent PBE0 edges for the vibrating glass. The channel is two mirrored halves, whose backs are capped with hydrogen and face each other across a gap.", "check_against_measurements": {"summary": "Barriers for holes were compared with 18 photoemission values from three groups, mostly of simple oxides on GaN. A change of insulator within one group's values was 0.63 eV off, against 1.03 eV for predicting no change, but among the metal oxides alone it was hardly better than predicting no change. Barriers for electrons failed the same check (1.6 eV off, no better than no change), and oxynitrides, the interface's own dipole and the other properties are unchecked.", "properties": {"barrier for holes": {"bar": "missed, with an error in a change of 0.63 eV, where 0.5 was allowed and predicting no change gives 1.03", "least_change_taken_as_resolved": "0.65 eV"}}, "failed": {"barrier for electrons": "an error in a change of 1.63 eV, against a bar of 0.50 and 1.60 for predicting no change"}}, "known_limit": "Against 12 measured cases on GaN and SiC, ten of this method's conduction edges were within about 0.8 eV, as often high as low. MgO's was about 3 eV too low, and that of an oxide of Al and Ti 1.5 eV too high. So a change in the barrier for electrons between insulators was no better than predicting none.", "caveats": ["By our own rule, a cell is partly crystallised if its cations' strongest Bragg peak is over half a perfect crystal's. Glassy ones have 0.15 to 0.4 of it, and some lie between.", "The hybrid's gaps of these glasses can miss those of real films by about 2 eV either way. Silica's is 9.9 eV against a measured 8.9 (Afanas'ev and Stesmans, 2000), and MgO's barriers on GaN are 2.3 eV for holes and 0.1 for electrons, against a measured 1.2 and 2.8 (Supardan and colleagues, 2019)."], "quench_ps": 13.8, "partly_crystallised": true, "strongest_bragg_peak_of_the_cations": 0.572, "barriers_ev": {"electrons": 0.651, "holes": 0.816}, "r2scan_gap_at_one_k_point_ev": 0.91, "largest_force_left_ev_angstrom": 0.207, "structure_from_learned_potential": {"lattice_angstrom": [[9.228, 5.328, 0.0], [-9.228, 5.328, 0.0], [0.0, 0.0, 45.698]], "sites_fractional": [["Si", 0.9992, 0.4999, 0.5991], ["Si", 0.1665, 0.8351, 0.5972], ["Si", 0.001, 0.0027, 0.6014], ["Si", 0.1673, 0.3362, 0.6004], ["Si", 0.3306, 0.67, 0.599], ["Si", 0.3325, 0.1647, 0.6022], ["Si", 0.4963, 0.5014, 0.5997], ["Si", 0.6664, 0.83, 0.5978], ["Si", 0.5025, 0.0011, 0.5994], ["Si", 0.669, 0.3329, 0.6016], ["Si", 0.8373, 0.6678, 0.6004], ["Si", 0.8323, 0.1642, 0.6], ["C", 0.1645, 0.6668, 0.5848], ["C", 0.3353, 0.0024, 0.586], ["C", 0.1684, 0.1686, 0.5871], ["C", 0.3314, 0.5023, 0.5856], ["C", 0.4994, 0.8336, 0.5855], ["C", 0.4994, 0.3326, 0.5878], ["C", 0.6674, 0.6631, 0.5856], ["C", 0.8346, 0.9996, 0.5857], ["C", 0.6679, 0.1678, 0.5859], ["C", 0.8328, 0.4994, 0.586], ["C", 0.9997, 0.8368, 0.5859], ["C", 0.9998, 0.3327, 0.5862], ["Si", 0.1662, 0.6669, 0.544], ["Si", 0.3335, 0.0007, 0.5447], ["Si", 0.1671, 0.167, 0.5454], ["Si", 0.3328, 0.5002, 0.5446], ["Si", 0.4997, 0.8334, 0.5444], ["Si", 0.4998, 0.3329, 0.5456], ["Si", 0.6669, 0.6655, 0.5446], ["Si", 0.8341, 0.0002, 0.5447], ["Si", 0.667, 0.1672, 0.5448], ["Si", 0.8327, 0.4995, 0.5449], ["Si", 0.9999, 0.8341, 0.5447], ["Si", 0.9999, 0.333, 0.5449], ["C", 0.1667, 0.5, 0.5309], ["C", 0.3333, 0.8333, 0.5309], ["C", 0.1667, 1.0, 0.5309], ["C", 0.3333, 0.3333, 0.5309], ["C", 0.5, 0.6667, 0.5309], ["C", 0.5, 0.1667, 0.5309], ["C", 0.6667, 0.5, 0.5309], ["C", 0.8333, 0.8333, 0.5309], ["C", 0.6667, 1.0, 0.5309], ["C", 0.8333, 0.3333, 0.5309], ["C", 0.0, 0.6667, 0.5309], ["C", 0.0, 0.1667, 0.5309], ["Si", 0.1667, 0.5, 0.4895], ["Si", 0.3333, 0.8333, 0.4895], ["Si", 0.1667, 1.0, 0.4895], ["Si", 0.3333, 0.3333, 0.4895], ["Si", 0.5, 0.6667, 0.4895], ["Si", 0.5, 0.1667, 0.4895], ["Si", 0.6667, 0.5, 0.4895], ["Si", 0.8333, 0.8333, 0.4895], ["Si", 0.6667, 1.0, 0.4895], ["Si", 0.8333, 0.3333, 0.4895], ["Si", 0.0, 0.6667, 0.4895], ["Si", 0.0, 0.1667, 0.4895], ["C", 0.1667, 0.6667, 0.4757], ["C", 0.3333, 0.0, 0.4757], ["C", 0.1667, 0.1667, 0.4757], ["C", 0.3333, 0.5, 0.4757], ["C", 0.5, 0.8333, 0.4757], ["C", 0.5, 0.3333, 0.4757], ["C", 0.6667, 0.6667, 0.4757], ["C", 0.8333, 0.0, 0.4757], ["C", 0.6667, 0.1667, 0.4757], ["C", 0.8333, 0.5, 0.4757], ["C", 0.0, 0.8333, 0.4757], ["C", 0.0, 0.3333, 0.4757], ["Si", 0.1667, 0.6667, 0.4344], ["Si", 0.3333, 0.0, 0.4344], ["Si", 0.1667, 0.1667, 0.4344], ["Si", 0.3333, 0.5, 0.4344], ["Si", 0.5, 0.8333, 0.4344], ["Si", 0.5, 0.3333, 0.4344], ["Si", 0.6667, 0.6667, 0.4344], ["Si", 0.8333, 0.0, 0.4344], ["Si", 0.6667, 0.1667, 0.4344], ["Si", 0.8333, 0.5, 0.4344], ["Si", 0.0, 0.8333, 0.4344], ["Si", 0.0, 0.3333, 0.4344], ["C", 1.0, 0.5, 0.4207], ["C", 0.1667, 0.8333, 0.4207], ["C", 0.0, 0.0, 0.4207], ["C", 0.1667, 0.3333, 0.4207], ["C", 0.3333, 0.6667, 0.4207], ["C", 0.3333, 0.1667, 0.4207], ["C", 0.5, 0.5, 0.4207], ["C", 0.6667, 0.8333, 0.4207], ["C", 0.5, 1.0, 0.4207], ["C", 0.6667, 0.3333, 0.4207], ["C", 0.8333, 0.6667, 0.4207], ["C", 0.8333, 0.1667, 0.4207], ["Si", 1.0, 0.5, 0.3793], ["Si", 0.1667, 0.8333, 0.3793], ["Si", 0.0, 0.0, 0.3793], ["Si", 0.1667, 0.3333, 0.3793], ["Si", 0.3333, 0.6667, 0.3793], ["Si", 0.3333, 0.1667, 0.3793], ["Si", 0.5, 0.5, 0.3793], ["Si", 0.6667, 0.8333, 0.3793], ["Si", 0.5, 1.0, 0.3793], ["Si", 0.6667, 0.3333, 0.3793], ["Si", 0.8333, 0.6667, 0.3793], ["Si", 0.8333, 0.1667, 0.3793], ["C", 0.1667, 0.6667, 0.3655], ["C", 0.3333, 0.0, 0.3655], ["C", 0.1667, 0.1667, 0.3655], ["C", 0.3333, 0.5, 0.3655], ["C", 0.5, 0.8333, 0.3655], ["C", 0.5, 0.3333, 0.3655], ["C", 0.6667, 0.6667, 0.3655], ["C", 0.8333, 0.0, 0.3655], ["C", 0.6667, 0.1667, 0.3655], ["C", 0.8333, 0.5, 0.3655], ["C", 0.0, 0.8333, 0.3655], ["C", 0.0, 0.3333, 0.3655], ["H", 0.1667, 0.6667, 0.3421], ["H", 0.3333, 0.0, 0.3421], ["H", 0.1667, 0.1667, 0.3421], ["H", 0.3333, 0.5, 0.3421], ["H", 0.5, 0.8333, 0.3421], ["H", 0.5, 0.3333, 0.3421], ["H", 0.6667, 0.6667, 0.3421], ["H", 0.8333, 0.0, 0.3421], ["H", 0.6667, 0.1667, 0.3421], ["H", 0.8333, 0.5, 0.3421], ["H", 0.0, 0.8333, 0.3421], ["H", 0.0, 0.3333, 0.3421], ["Si", 0.001, 0.4994, 0.9966], ["Si", 0.1683, 0.8354, 0.999], ["Si", 0.003, 0.005, 0.9994], ["Si", 0.173, 0.336, 0.9989], ["Si", 0.3341, 0.6675, 0.0019], ["Si", 0.3372, 0.1683, 0.0004], ["Si", 0.5049, 0.4966, 0.0004], ["Si", 0.6648, 0.8333, 0.0007], ["Si", 0.4961, 0.9967, 0.0012], ["Si", 0.6662, 0.3282, 0.9992], ["Si", 0.8373, 0.6736, 0.9996], ["Si", 0.8291, 0.165, 0.9996], ["C", 0.1648, 0.6657, 0.0127], ["C", 0.332, 0.9994, 0.0143], ["C", 0.169, 0.1687, 0.0134], ["C", 0.3381, 0.501, 0.0136], ["C", 0.5003, 0.833, 0.0147], ["C", 0.5038, 0.3329, 0.0141], ["C", 0.668, 0.6675, 0.0136], ["C", 0.8333, 1.0, 0.013], ["C", 0.6649, 0.1644, 0.0141], ["C", 0.8344, 0.5009, 0.0114], ["C", 0.0031, 0.8377, 0.0132], ["C", 0.0009, 0.3333, 0.0119], ["Si", 0.1655, 0.6662, 0.0547], ["Si", 0.3327, 0.9997, 0.0553], ["Si", 0.1668, 0.1669, 0.0549], ["Si", 0.3341, 0.4998, 0.0552], ["Si", 0.5002, 0.8333, 0.0557], ["Si", 0.5009, 0.3333, 0.0553], ["Si", 0.6668, 0.6667, 0.0552], ["Si", 0.8335, 0.0002, 0.055], ["Si", 0.6664, 0.1666, 0.0553], ["Si", 0.8338, 0.5001, 0.0542], ["Si", 0.0008, 0.8344, 0.0549], ["Si", 0.0002, 0.3337, 0.0542], ["C", 0.1667, 0.5, 0.0688], ["C", 0.3333, 0.8333, 0.0688], ["C", 0.1667, 1.0, 0.0688], ["C", 0.3333, 0.3333, 0.0688], ["C", 0.5, 0.6667, 0.0688], ["C", 0.5, 0.1667, 0.0688], ["C", 0.6667, 0.5, 0.0688], ["C", 0.8333, 0.8333, 0.0688], ["C", 0.6667, 1.0, 0.0688], ["C", 0.8333, 0.3333, 0.0688], ["C", 0.0, 0.6667, 0.0688], ["C", 0.0, 0.1667, 0.0688], ["Si", 0.1667, 0.5, 0.1102], ["Si", 0.3333, 0.8333, 0.1102], ["Si", 0.1667, 1.0, 0.1102], ["Si", 0.3333, 0.3333, 0.1102], ["Si", 0.5, 0.6667, 0.1102], ["Si", 0.5, 0.1667, 0.1102], ["Si", 0.6667, 0.5, 0.1102], ["Si", 0.8333, 0.8333, 0.1102], ["Si", 0.6667, 1.0, 0.1102], ["Si", 0.8333, 0.3333, 0.1102], ["Si", 0.0, 0.6667, 0.1102], ["Si", 0.0, 0.1667, 0.1102], ["C", 0.1667, 0.6667, 0.124], ["C", 0.3333, 0.0, 0.124], ["C", 0.1667, 0.1667, 0.124], ["C", 0.3333, 0.5, 0.124], ["C", 0.5, 0.8333, 0.124], ["C", 0.5, 0.3333, 0.124], ["C", 0.6667, 0.6667, 0.124], ["C", 0.8333, 0.0, 0.124], ["C", 0.6667, 0.1667, 0.124], ["C", 0.8333, 0.5, 0.124], ["C", 0.0, 0.8333, 0.124], ["C", 0.0, 0.3333, 0.124], ["Si", 0.1667, 0.6667, 0.1653], ["Si", 0.3333, 0.0, 0.1653], ["Si", 0.1667, 0.1667, 0.1653], ["Si", 0.3333, 0.5, 0.1653], ["Si", 0.5, 0.8333, 0.1653], ["Si", 0.5, 0.3333, 0.1653], ["Si", 0.6667, 0.6667, 0.1653], ["Si", 0.8333, 0.0, 0.1653], ["Si", 0.6667, 0.1667, 0.1653], ["Si", 0.8333, 0.5, 0.1653], ["Si", 0.0, 0.8333, 0.1653], ["Si", 0.0, 0.3333, 0.1653], ["C", 1.0, 0.5, 0.179], ["C", 0.1667, 0.8333, 0.179], ["C", 0.0, 0.0, 0.179], ["C", 0.1667, 0.3333, 0.179], ["C", 0.3333, 0.6667, 0.179], ["C", 0.3333, 0.1667, 0.179], ["C", 0.5, 0.5, 0.179], ["C", 0.6667, 0.8333, 0.179], ["C", 0.5, 1.0, 0.179], ["C", 0.6667, 0.3333, 0.179], ["C", 0.8333, 0.6667, 0.179], ["C", 0.8333, 0.1667, 0.179], ["Si", 1.0, 0.5, 0.2204], ["Si", 0.1667, 0.8333, 0.2204], ["Si", 0.0, 0.0, 0.2204], ["Si", 0.1667, 0.3333, 0.2204], ["Si", 0.3333, 0.6667, 0.2204], ["Si", 0.3333, 0.1667, 0.2204], ["Si", 0.5, 0.5, 0.2204], ["Si", 0.6667, 0.8333, 0.2204], ["Si", 0.5, 1.0, 0.2204], ["Si", 0.6667, 0.3333, 0.2204], ["Si", 0.8333, 0.6667, 0.2204], ["Si", 0.8333, 0.1667, 0.2204], ["C", 0.1667, 0.6667, 0.2342], ["C", 0.3333, 0.0, 0.2342], ["C", 0.1667, 0.1667, 0.2342], ["C", 0.3333, 0.5, 0.2342], ["C", 0.5, 0.8333, 0.2342], ["C", 0.5, 0.3333, 0.2342], ["C", 0.6667, 0.6667, 0.2342], ["C", 0.8333, 0.0, 0.2342], ["C", 0.6667, 0.1667, 0.2342], ["C", 0.8333, 0.5, 0.2342], ["C", 0.0, 0.8333, 0.2342], ["C", 0.0, 0.3333, 0.2342], ["H", 0.1667, 0.6667, 0.2576], ["H", 0.3333, 0.0, 0.2576], ["H", 0.1667, 0.1667, 0.2576], ["H", 0.3333, 0.5, 0.2576], ["H", 0.5, 0.8333, 0.2576], ["H", 0.5, 0.3333, 0.2576], ["H", 0.6667, 0.6667, 0.2576], ["H", 0.8333, 0.0, 0.2576], ["H", 0.6667, 0.1667, 0.2576], ["H", 0.8333, 0.5, 0.2576], ["H", 0.0, 0.8333, 0.2576], ["H", 0.0, 0.3333, 0.2576], ["La", 0.0041, 0.2701, 0.9325], ["O", 0.6547, 0.827, 0.9637], ["O", 0.2842, 0.4521, 0.8171], ["La", 0.2547, 0.4767, 0.8669], ["La", 0.0138, 0.8338, 0.7978], ["O", 0.0341, 0.8378, 0.7439], ["La", 0.995, 0.9869, 0.8667], ["O", 0.9834, 0.1577, 0.6865], ["La", 0.5878, 0.7248, 0.7342], ["La", 0.369, 0.938, 0.8503], ["O", 0.6327, 0.0106, 0.8501], ["O", 0.3244, 0.1493, 0.6385], ["O", 0.6745, 0.3314, 0.6373], ["O", 0.1957, 0.0873, 0.7024], ["N", 0.3744, 0.6348, 0.9069], ["O", 0.3643, 0.7122, 0.8461], ["O", 0.3556, 0.5586, 0.7431], ["Hf", 0.1471, 0.4692, 0.7327], ["O", 0.4675, 0.3402, 0.781], ["La", 0.1947, 0.2354, 0.796], ["O", 0.348, 0.1745, 0.9652], ["O", 0.1395, 0.285, 0.7501], ["O", 0.9306, 0.2424, 0.8222], ["O", 0.5879, 0.7271, 0.7869], ["Hf", 0.4643, 0.2973, 0.8703], ["O", 0.6654, 0.1199, 0.6892], ["O", 0.5256, 0.2941, 0.6866], ["O", 0.6674, 0.6867, 0.9164], ["O", 0.5139, 0.4961, 0.8596], ["La", 0.2012, 0.6895, 0.9281], ["La", 0.6096, 0.093, 0.9291], ["O", 0.6411, 0.5355, 0.7238], ["O", 0.517, 0.4933, 0.9636], ["O", 0.9646, 0.0135, 0.7851], ["O", 0.1696, 0.5415, 0.6893], ["O", 0.0098, 0.0133, 0.6373], ["O", 0.8116, 0.1576, 0.9637], ["La", 0.6653, 0.5273, 0.6684], ["Hf", 0.8381, 0.8783, 0.9342], ["O", 0.3218, 0.918, 0.6865], ["La", 0.1174, 0.7248, 0.6624], ["O", 0.8225, 0.806, 0.7087], ["La", 0.2762, 0.9045, 0.7382], ["La", 0.7265, 0.5017, 0.9328], ["O", 0.4049, 0.9264, 0.7946], ["N", 0.7981, 0.8308, 0.8374], ["O", 0.6164, 0.2974, 0.8977], ["La", 0.6085, 0.7889, 0.8711], ["O", 0.3033, 0.3679, 0.6869], ["La", 0.3441, 0.6687, 0.794], ["Hf", 0.3426, 0.5457, 0.6648], ["N", 0.1291, 0.6016, 0.7616], ["La", 0.8997, 0.3349, 0.6723], ["O", 0.4811, 0.5076, 0.6353], ["Hf", 0.6913, 0.1552, 0.7356], ["Hf", 0.4869, 0.6415, 0.942], ["La", 0.7523, 0.9506, 0.6703], ["La", 0.9083, 0.4215, 0.7876], ["Hf", 0.8607, 0.6531, 0.7295], ["O", 0.3129, 0.671, 0.6345], ["O", 0.0015, 0.0142, 0.9629], ["O", 0.0046, 0.4983, 0.9599], ["O", 0.4835, 0.982, 0.9658], ["O", 0.8308, 0.1582, 0.6354], ["O", 0.3588, 0.9451, 0.9052], ["O", 0.8385, 0.6928, 0.9638], ["O", 0.342, 0.6724, 0.9656], ["O", 0.503, 0.0063, 0.6347], ["La", 0.9909, 0.0377, 0.7326], ["O", 0.6913, 0.1923, 0.781], ["O", 0.8272, 0.5982, 0.7734], ["La", 0.2234, 0.0383, 0.9295], ["O", 0.5201, 0.6897, 0.6844], ["O", 0.1756, 0.3437, 0.6364], ["O", 0.0235, 0.4115, 0.8912], ["O", 0.8041, 0.4543, 0.8283], ["O", 0.1384, 0.9198, 0.8404], ["La", 0.409, 0.3092, 0.7285], ["N", 0.4881, 0.1272, 0.7396], ["O", 0.724, 0.989, 0.7412], ["O", 0.8943, 0.3336, 0.7305], ["O", 0.6637, 0.8184, 0.6326], ["N", 0.824, 0.0177, 0.9063], ["O", 0.8553, 0.6725, 0.6357], ["O", 0.1706, 0.8376, 0.9629], ["O", 0.2586, 0.2136, 0.8849], ["Hf", 0.164, 0.1751, 0.6665], ["O", 0.9115, 0.5825, 0.6933], ["La", 0.7445, 0.9853, 0.8038], ["La", 0.7943, 0.2711, 0.8574], ["La", 0.6322, 0.5389, 0.811], ["O", 0.9871, 0.8628, 0.9093], ["O", 0.0053, 0.5064, 0.6347], ["O", 0.1886, 0.3446, 0.9634], ["Hf", 0.4808, 0.1052, 0.67], ["Hf", 0.4732, 0.1465, 0.7879], ["N", 0.4769, 0.1974, 0.8346], ["O", 0.2505, 0.0565, 0.7768], ["O", 0.6621, 0.3138, 0.963]]}, "structure_after_r2scan": {"lattice_angstrom": [[9.228, 5.328, 0.0], [-9.228, 5.328, 0.0], [0.0, 0.0, 45.698]], "sites_fractional": [["Si", 0.9965, 0.4972, 0.5992], ["Si", 0.1677, 0.8363, 0.5901], ["Si", 0.002, 0.0047, 0.6017], ["Si", 0.1675, 0.3364, 0.6005], ["Si", 0.3339, 0.6708, 0.5993], ["Si", 0.3322, 0.1671, 0.602], ["Si", 0.4967, 0.5009, 0.6001], ["Si", 0.6682, 0.8297, 0.5989], ["Si", 0.5061, 0.001, 0.5997], ["Si", 0.6672, 0.3313, 0.6019], ["Si", 0.8366, 0.6655, 0.6006], ["Si", 0.8322, 0.1642, 0.6003], ["C", 0.165, 0.6668, 0.5853], ["C", 0.3368, 0.0029, 0.5864], ["C", 0.1683, 0.1689, 0.587], ["C", 0.332, 0.5028, 0.5858], ["C", 0.5014, 0.8336, 0.5858], ["C", 0.4993, 0.3326, 0.5878], ["C", 0.6681, 0.663, 0.586], ["C", 0.835, 0.9993, 0.5862], ["C", 0.6682, 0.1679, 0.5858], ["C", 0.8319, 0.4981, 0.5862], ["C", 0.0002, 0.8366, 0.5862], ["C", 0.0001, 0.3326, 0.5864], ["Si", 0.1661, 0.6658, 0.5434], ["Si", 0.3349, 0.0017, 0.5439], ["Si", 0.167, 0.1677, 0.5454], ["Si", 0.3334, 0.5004, 0.5448], ["Si", 0.5009, 0.8334, 0.5447], ["Si", 0.4998, 0.3333, 0.5457], ["Si", 0.6666, 0.665, 0.5449], ["Si", 0.8341, 0.0005, 0.545], ["Si", 0.6676, 0.1672, 0.545], ["Si", 0.8316, 0.4984, 0.545], ["Si", 0.9988, 0.834, 0.5439], ["Si", 0.9994, 0.3325, 0.545], ["C", 0.1667, 0.5, 0.5309], ["C", 0.3333, 0.8333, 0.5309], ["C", 0.1667, 1.0, 0.5309], ["C", 0.3333, 0.3333, 0.5309], ["C", 0.5, 0.6667, 0.5309], ["C", 0.5, 0.1667, 0.5309], ["C", 0.6667, 0.5, 0.5309], ["C", 0.8333, 0.8333, 0.5309], ["C", 0.6667, 1.0, 0.5309], ["C", 0.8333, 0.3333, 0.5309], ["C", 0.0, 0.6667, 0.5309], ["C", 0.0, 0.1667, 0.5309], ["Si", 0.1667, 0.5, 0.4895], ["Si", 0.3333, 0.8333, 0.4895], ["Si", 0.1667, 1.0, 0.4895], ["Si", 0.3333, 0.3333, 0.4895], ["Si", 0.5, 0.6667, 0.4895], ["Si", 0.5, 0.1667, 0.4895], ["Si", 0.6667, 0.5, 0.4895], ["Si", 0.8333, 0.8333, 0.4895], ["Si", 0.6667, 1.0, 0.4895], ["Si", 0.8333, 0.3333, 0.4895], ["Si", 0.0, 0.6667, 0.4895], ["Si", 0.0, 0.1667, 0.4895], ["C", 0.1667, 0.6667, 0.4757], ["C", 0.3333, 0.0, 0.4757], ["C", 0.1667, 0.1667, 0.4757], ["C", 0.3333, 0.5, 0.4757], ["C", 0.5, 0.8333, 0.4757], ["C", 0.5, 0.3333, 0.4757], ["C", 0.6667, 0.6667, 0.4757], ["C", 0.8333, 0.0, 0.4757], ["C", 0.6667, 0.1667, 0.4757], ["C", 0.8333, 0.5, 0.4757], ["C", 0.0, 0.8333, 0.4757], ["C", 0.0, 0.3333, 0.4757], ["Si", 0.1667, 0.6667, 0.4344], ["Si", 0.3333, 0.0, 0.4344], ["Si", 0.1667, 0.1667, 0.4344], ["Si", 0.3333, 0.5, 0.4344], ["Si", 0.5, 0.8333, 0.4344], ["Si", 0.5, 0.3333, 0.4344], ["Si", 0.6667, 0.6667, 0.4344], ["Si", 0.8333, 0.0, 0.4344], ["Si", 0.6667, 0.1667, 0.4344], ["Si", 0.8333, 0.5, 0.4344], ["Si", 0.0, 0.8333, 0.4344], ["Si", 0.0, 0.3333, 0.4344], ["C", 1.0, 0.5, 0.4207], ["C", 0.1667, 0.8333, 0.4207], ["C", 0.0, 0.0, 0.4207], ["C", 0.1667, 0.3333, 0.4207], ["C", 0.3333, 0.6667, 0.4207], ["C", 0.3333, 0.1667, 0.4207], ["C", 0.5, 0.5, 0.4207], ["C", 0.6667, 0.8333, 0.4207], ["C", 0.5, 1.0, 0.4207], ["C", 0.6667, 0.3333, 0.4207], ["C", 0.8333, 0.6667, 0.4207], ["C", 0.8333, 0.1667, 0.4207], ["Si", 1.0, 0.5, 0.3793], ["Si", 0.1667, 0.8333, 0.3793], ["Si", 0.0, 0.0, 0.3793], ["Si", 0.1667, 0.3333, 0.3793], ["Si", 0.3333, 0.6667, 0.3793], ["Si", 0.3333, 0.1667, 0.3793], ["Si", 0.5, 0.5, 0.3793], ["Si", 0.6667, 0.8333, 0.3793], ["Si", 0.5, 1.0, 0.3793], ["Si", 0.6667, 0.3333, 0.3793], ["Si", 0.8333, 0.6667, 0.3793], ["Si", 0.8333, 0.1667, 0.3793], ["C", 0.1667, 0.6667, 0.3655], ["C", 0.3333, 0.0, 0.3655], ["C", 0.1667, 0.1667, 0.3655], ["C", 0.3333, 0.5, 0.3655], ["C", 0.5, 0.8333, 0.3655], ["C", 0.5, 0.3333, 0.3655], ["C", 0.6667, 0.6667, 0.3655], ["C", 0.8333, 0.0, 0.3655], ["C", 0.6667, 0.1667, 0.3655], ["C", 0.8333, 0.5, 0.3655], ["C", 0.0, 0.8333, 0.3655], ["C", 0.0, 0.3333, 0.3655], ["H", 0.1667, 0.6667, 0.3421], ["H", 0.3333, 0.0, 0.3421], ["H", 0.1667, 0.1667, 0.3421], ["H", 0.3333, 0.5, 0.3421], ["H", 0.5, 0.8333, 0.3421], ["H", 0.5, 0.3333, 0.3421], ["H", 0.6667, 0.6667, 0.3421], ["H", 0.8333, 0.0, 0.3421], ["H", 0.6667, 0.1667, 0.3421], ["H", 0.8333, 0.5, 0.3421], ["H", 0.0, 0.8333, 0.3421], ["H", 0.0, 0.3333, 0.3421], ["Si", 0.999, 0.4988, 0.9971], ["Si", 0.1667, 0.8346, 0.9991], ["Si", 0.0001, 0.0036, 0.9993], ["Si", 0.1708, 0.3351, 0.9993], ["Si", 0.3327, 0.667, 0.002], ["Si", 0.3344, 0.1665, 0.0003], ["Si", 0.502, 0.4953, 0.0008], ["Si", 0.6619, 0.8312, 0.0008], ["Si", 0.4951, 0.9963, 0.0015], ["Si", 0.6645, 0.3284, 0.9995], ["Si", 0.8346, 0.6724, 0.9997], ["Si", 0.8276, 0.1647, 1.0], ["C", 0.1638, 0.6653, 0.0129], ["C", 0.3307, 0.9988, 0.0144], ["C", 0.1668, 0.1674, 0.0134], ["C", 0.336, 0.5003, 0.0138], ["C", 0.4987, 0.8323, 0.015], ["C", 0.5011, 0.3313, 0.0142], ["C", 0.6658, 0.6662, 0.0139], ["C", 0.8309, 0.9987, 0.0131], ["C", 0.6637, 0.1644, 0.0143], ["C", 0.833, 0.5007, 0.0117], ["C", 0.0012, 0.8367, 0.0131], ["C", 0.9994, 0.3327, 0.0122], ["Si", 0.1655, 0.6662, 0.0546], ["Si", 0.3324, 0.9996, 0.0552], ["Si", 0.1664, 0.1664, 0.0548], ["Si", 0.3338, 0.4997, 0.0551], ["Si", 0.5, 0.8332, 0.0557], ["Si", 0.5003, 0.3328, 0.0552], ["Si", 0.6664, 0.6665, 0.0551], ["Si", 0.8329, 0.9997, 0.0548], ["Si", 0.6661, 0.1665, 0.0552], ["Si", 0.8335, 0.5001, 0.0541], ["Si", 0.0006, 0.8343, 0.0547], ["Si", 0.9998, 0.3334, 0.0542], ["C", 0.1667, 0.5, 0.0688], ["C", 0.3333, 0.8333, 0.0688], ["C", 0.1667, 1.0, 0.0688], ["C", 0.3333, 0.3333, 0.0688], ["C", 0.5, 0.6667, 0.0688], ["C", 0.5, 0.1667, 0.0688], ["C", 0.6667, 0.5, 0.0688], ["C", 0.8333, 0.8333, 0.0688], ["C", 0.6667, 1.0, 0.0688], ["C", 0.8333, 0.3333, 0.0688], ["C", 0.0, 0.6667, 0.0688], ["C", 0.0, 0.1667, 0.0688], ["Si", 0.1667, 0.5, 0.1102], ["Si", 0.3333, 0.8333, 0.1102], ["Si", 0.1667, 1.0, 0.1102], ["Si", 0.3333, 0.3333, 0.1102], ["Si", 0.5, 0.6667, 0.1102], ["Si", 0.5, 0.1667, 0.1102], ["Si", 0.6667, 0.5, 0.1102], ["Si", 0.8333, 0.8333, 0.1102], ["Si", 0.6667, 1.0, 0.1102], ["Si", 0.8333, 0.3333, 0.1102], ["Si", 0.0, 0.6667, 0.1102], ["Si", 0.0, 0.1667, 0.1102], ["C", 0.1667, 0.6667, 0.124], ["C", 0.3333, 0.0, 0.124], ["C", 0.1667, 0.1667, 0.124], ["C", 0.3333, 0.5, 0.124], ["C", 0.5, 0.8333, 0.124], ["C", 0.5, 0.3333, 0.124], ["C", 0.6667, 0.6667, 0.124], ["C", 0.8333, 0.0, 0.124], ["C", 0.6667, 0.1667, 0.124], ["C", 0.8333, 0.5, 0.124], ["C", 0.0, 0.8333, 0.124], ["C", 0.0, 0.3333, 0.124], ["Si", 0.1667, 0.6667, 0.1653], ["Si", 0.3333, 0.0, 0.1653], ["Si", 0.1667, 0.1667, 0.1653], ["Si", 0.3333, 0.5, 0.1653], ["Si", 0.5, 0.8333, 0.1653], ["Si", 0.5, 0.3333, 0.1653], ["Si", 0.6667, 0.6667, 0.1653], ["Si", 0.8333, 0.0, 0.1653], ["Si", 0.6667, 0.1667, 0.1653], ["Si", 0.8333, 0.5, 0.1653], ["Si", 0.0, 0.8333, 0.1653], ["Si", 0.0, 0.3333, 0.1653], ["C", 1.0, 0.5, 0.179], ["C", 0.1667, 0.8333, 0.179], ["C", 0.0, 0.0, 0.179], ["C", 0.1667, 0.3333, 0.179], ["C", 0.3333, 0.6667, 0.179], ["C", 0.3333, 0.1667, 0.179], ["C", 0.5, 0.5, 0.179], ["C", 0.6667, 0.8333, 0.179], ["C", 0.5, 1.0, 0.179], ["C", 0.6667, 0.3333, 0.179], ["C", 0.8333, 0.6667, 0.179], ["C", 0.8333, 0.1667, 0.179], ["Si", 1.0, 0.5, 0.2204], ["Si", 0.1667, 0.8333, 0.2204], ["Si", 0.0, 0.0, 0.2204], ["Si", 0.1667, 0.3333, 0.2204], ["Si", 0.3333, 0.6667, 0.2204], ["Si", 0.3333, 0.1667, 0.2204], ["Si", 0.5, 0.5, 0.2204], ["Si", 0.6667, 0.8333, 0.2204], ["Si", 0.5, 1.0, 0.2204], ["Si", 0.6667, 0.3333, 0.2204], ["Si", 0.8333, 0.6667, 0.2204], ["Si", 0.8333, 0.1667, 0.2204], ["C", 0.1667, 0.6667, 0.2342], ["C", 0.3333, 0.0, 0.2342], ["C", 0.1667, 0.1667, 0.2342], ["C", 0.3333, 0.5, 0.2342], ["C", 0.5, 0.8333, 0.2342], ["C", 0.5, 0.3333, 0.2342], ["C", 0.6667, 0.6667, 0.2342], ["C", 0.8333, 0.0, 0.2342], ["C", 0.6667, 0.1667, 0.2342], ["C", 0.8333, 0.5, 0.2342], ["C", 0.0, 0.8333, 0.2342], ["C", 0.0, 0.3333, 0.2342], ["H", 0.1667, 0.6667, 0.2576], ["H", 0.3333, 0.0, 0.2576], ["H", 0.1667, 0.1667, 0.2576], ["H", 0.3333, 0.5, 0.2576], ["H", 0.5, 0.8333, 0.2576], ["H", 0.5, 0.3333, 0.2576], ["H", 0.6667, 0.6667, 0.2576], ["H", 0.8333, 0.0, 0.2576], ["H", 0.6667, 0.1667, 0.2576], ["H", 0.8333, 0.5, 0.2576], ["H", 0.0, 0.8333, 0.2576], ["H", 0.0, 0.3333, 0.2576], ["La", 0.0021, 0.2669, 0.9329], ["O", 0.6482, 0.8198, 0.9641], ["O", 0.1677, 0.4482, 0.8118], ["La", 0.2235, 0.4654, 0.8645], ["La", 0.0623, 0.8458, 0.7944], ["O", 0.044, 0.8418, 0.741], ["La", 0.9781, 0.9829, 0.8641], ["O", 0.9763, 0.1519, 0.6865], ["La", 0.5906, 0.7198, 0.7352], ["La", 0.3619, 0.9345, 0.8511], ["O", 0.6196, 0.997, 0.849], ["O", 0.3254, 0.1521, 0.6382], ["O", 0.6668, 0.3259, 0.6379], ["O", 0.1968, 0.0907, 0.7027], ["N", 0.3568, 0.6144, 0.907], ["O", 0.3516, 0.7032, 0.8451], ["O", 0.3546, 0.5468, 0.7442], ["Hf", 0.1515, 0.4754, 0.7317], ["O", 0.4741, 0.3505, 0.7838], ["La", 0.175, 0.2374, 0.7981], ["O", 0.3412, 0.1689, 0.965], ["O", 0.1141, 0.2842, 0.7529], ["O", 0.942, 0.1737, 0.8344], ["O", 0.5837, 0.7233, 0.7867], ["Hf", 0.4529, 0.296, 0.8691], ["O", 0.6663, 0.1346, 0.6896], ["O", 0.5168, 0.3067, 0.6862], ["O", 0.658, 0.6814, 0.9161], ["O", 0.476, 0.4792, 0.8528], ["La", 0.1925, 0.6818, 0.9288], ["La", 0.6054, 0.0928, 0.9296], ["O", 0.6492, 0.5343, 0.7258], ["O", 0.5113, 0.49, 0.9642], ["O", 0.9686, 0.0029, 0.7859], ["O", 0.1716, 0.5522, 0.6885], ["O", 0.0139, 0.0126, 0.6373], ["O", 0.8116, 0.1608, 0.9642], ["La", 0.6693, 0.5443, 0.6697], ["Hf", 0.8284, 0.8773, 0.9339], ["O", 0.326, 0.932, 0.6828], ["La", 0.1178, 0.7232, 0.6624], ["O", 0.8214, 0.8007, 0.7091], ["La", 0.2862, 0.9227, 0.7338], ["La", 0.7294, 0.5025, 0.9325], ["O", 0.3633, 0.9225, 0.7948], ["N", 0.7687, 0.8008, 0.8392], ["O", 0.6062, 0.3033, 0.8971], ["La", 0.5839, 0.7718, 0.8717], ["O", 0.2823, 0.3678, 0.6894], ["La", 0.3379, 0.6729, 0.7926], ["Hf", 0.3394, 0.5417, 0.6643], ["N", 0.1384, 0.6179, 0.7581], ["La", 0.899, 0.3372, 0.6727], ["O", 0.4798, 0.5042, 0.6357], ["Hf", 0.6974, 0.1618, 0.7372], ["Hf", 0.478, 0.6318, 0.9418], ["La", 0.7384, 0.9548, 0.6712], ["La", 0.9304, 0.4288, 0.7876], ["Hf", 0.8696, 0.6524, 0.73], ["O", 0.3136, 0.6732, 0.6347], ["O", 0.995, 0.0118, 0.9627], ["O", 0.0022, 0.4986, 0.9606], ["O", 0.4836, 0.9811, 0.9662], ["O", 0.8304, 0.159, 0.6357], ["O", 0.3534, 0.9398, 0.9054], ["O", 0.8338, 0.6903, 0.964], ["O", 0.3404, 0.6706, 0.9659], ["O", 0.5079, 0.0075, 0.6348], ["La", 0.991, 0.0369, 0.7331], ["O", 0.6997, 0.1904, 0.7829], ["O", 0.8504, 0.6094, 0.7745], ["La", 0.2139, 0.0318, 0.9293], ["O", 0.5183, 0.6777, 0.6849], ["O", 0.1767, 0.3438, 0.6366], ["O", 0.009, 0.406, 0.8918], ["O", 0.8257, 0.4447, 0.8287], ["O", 0.1342, 0.9222, 0.8404], ["La", 0.4086, 0.3167, 0.7305], ["N", 0.4973, 0.1393, 0.741], ["O", 0.7175, 0.9861, 0.739], ["O", 0.8948, 0.3439, 0.7305], ["O", 0.6676, 0.8158, 0.6337], ["N", 0.8053, 0.0174, 0.9078], ["O", 0.8611, 0.6742, 0.6356], ["O", 0.1676, 0.8356, 0.9632], ["O", 0.2493, 0.2078, 0.8839], ["Hf", 0.1592, 0.1748, 0.6672], ["O", 0.9145, 0.5844, 0.6924], ["La", 0.7451, 0.9684, 0.8053], ["La", 0.7887, 0.2499, 0.8576], ["La", 0.661, 0.5593, 0.8125], ["O", 0.9782, 0.8663, 0.9088], ["O", 0.0055, 0.5068, 0.6346], ["O", 0.1853, 0.3453, 0.9638], ["Hf", 0.4883, 0.1267, 0.6675], ["Hf", 0.4717, 0.1549, 0.7887], ["N", 0.4749, 0.1896, 0.8358], ["O", 0.2546, 0.0843, 0.773], ["O", 0.6624, 0.3174, 0.9633]]}, "definitions": "The barrier for holes is the channel's valence edge less the insulator's, and that for electrons is the insulator's conduction edge less the channel's. By our own rule, the glass's valence edge passes over one filled level for every 20 anions, which in oxides usually puts it 0.2 to 0.7 eV under the highest, and with nitrogen can put it further. Its conduction edge passes over up to as many empty levels that are spread over fewer than ten atoms.", "run_times": ["r²SCAN and HSE06 on the channel's crystal (8 atoms): 8 s on 16 vCPUs (Intel Xeon).", "melt, quench and vibrations of the glass with PET-MAD, 6 runs (95 atoms): 1,809 to 1,897 s each on 4 vCPUs (AMD EPYC).", "r²SCAN relaxation of the glass in the DFT code, 6 runs (95 atoms): 233 to 1,600 s each on 16 vCPUs (AMD EPYC, Intel Xeon).", "levels of the glass in the DFT code, once with HSE06 and twice with dielectric-dependent PBE0, 6 runs (95 atoms): 340 to 609 s each on 16 vCPUs (AMD EPYC, Intel Xeon).", "melt and quench of the insulator on the channel with PET-MAD, 10 runs (267 atoms): 984 to 2,404 s each on 16 vCPUs (AMD EPYC).", "r²SCAN relaxation of the stack in the DFT code, 10 runs (363 atoms): 242 to 751 s each on 16 vCPUs (AMD EPYC, Intel Xeon)."]}